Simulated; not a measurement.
{"formula": "VWMo3", "space_group": "Cmcm", "property": "relaxed structure and formation energy", "method": {"name": "r²SCAN", "program": "dft", "known_error": "On alloys and other crystals with few anions or none in our tests, it missed measured formation enthalpies by 0.05 eV per atom and volumes by 1.5% on average. Its competing phases and elements may have used any of our builds. Put on one zero, their energies agreed within 0.13 meV per atom in nine of ten, but about one magnetic run in fifty ended in another state."}, "notes": ["A learned potential took the relaxation's first steps, and DFT finished it. No distortion of lower symmetry was looked for, except any that an order of spins or orbitals brings, so the crystal may be unstable against one.", "The values with spin–orbit coupling rest on a further run, with no atom moved. All the others leave it out.", "The hull is built from a list of measured and predicted phases of these elements, in the same method. Most of those were relaxed by a learned potential and then loosely by DFT, which in a few left the potential's cell as it was.", "In our tests the cohesive energies of 22 transition metals missed by 0.4 eV per atom on average, and a compound carries its elements' errors in proportion.", "The states at the Fermi level are averaged over about 0.1 eV.", "A label such as Mo1 counts that element's sites, in the structure's order.", "The formation energy is relative to bcc V, bcc W and bcc Mo.", "Our list of phases has no other structure of this formula, so none was compared."], "structure": {"cell": {"a": 4.415, "b": 15.594, "c": 4.415}, "sites": [["V", "4c", 0, 0.2496, 0.25], ["W", "4c", 0, 0.0518, 0.25], ["Mo", "4c", 0, 0.448, 0.25], ["Mo", "4c", 0, 0.652, 0.25], ["Mo", "4c", 0, 0.8481, 0.25]], "relaxed_in": "r²SCAN", "before_relaxation": {"source": "a calculated one from the Alexandria database", "space_group": "Cmcm", "cell": {"a": 4.431, "b": 15.685, "c": 4.443}, "sites": [["V", "4c", 0, 0.2496, 0.25], ["W", "4c", 0, 0.0519, 0.25], ["Mo", "4c", 0, 0.448, 0.25], ["Mo", "4c", 0, 0.6522, 0.25], ["Mo", "4c", 0, 0.8478, 0.25]]}}, "values": {"formation_energy_eV_per_atom": -0.086, "energy_above_hull_meV_per_atom": 7, "cohesive_energy_eV_per_atom": 5.99, "band_gap_eV": 0.0, "states_at_fermi_level_per_eV_per_atom": 0.42, "unenhanced_sommerfeld_coefficient_mJ_per_K2_per_mol_of_atoms": 0.99, "density_g_per_cm3": 11.42, "volume_Å3_per_atom": 15.2, "magnetic_order": "none", "formation_energy_with_spin_orbit_eV_per_atom": -0.082, "band_gap_with_spin_orbit_eV": 0.0, "states_at_fermi_level_with_spin_orbit_per_eV_per_atom": 0.42, "dimensions_of_bonding": 3, "is_polar": false, "nearest_neighbours_Å": {"V–Mo": 2.68, "Mo–Mo": 2.7, "W–Mo": 2.7}, "neighbours": {"V": "9 Mo (4 at 2.68, 4 at 2.69 and 1 at 3.09 Å), 1 W at 3.08 Å and 4 V at 3.12 Å", "W": "11 Mo (6 at 2.70 to 2.74 and 5 at 3.12 to 3.18 Å), 2 W at 2.74 Å and 1 V at 3.08 Å", "Mo1": "7 Mo (4 at 2.70, 2 at 2.74 and 1 at 3.18 Å), 6 W (2 at 2.74 and 4 at 3.12 Å) and 1 V at 3.09 Å", "Mo2": "4 V (2 at 2.68 and 2 at 2.69 Å), 8 Mo (2 at 2.70 and 6 at 3.06 to 3.18 Å) and 2 W at 2.70 Å", "Mo3": "4 V (2 at 2.68 and 2 at 2.69 Å), 7 Mo (2 at 2.70, 1 at 3.06 and 4 at 3.12 Å) and 3 W (2 at 2.70 and 1 at 3.18 Å)"}, "lowest_mixture_of_other_formulas": [{"formula": "VWMo4", "space_group": "Cmmm", "share_of_atoms": 0.5, "formation_energy_eV_per_atom": -0.082, "structure_is_from": "Alexandria"}, {"formula": "V2W3Mo4", "space_group": "P-3m1", "share_of_atoms": 0.3, "formation_energy_eV_per_atom": -0.103, "structure_is_by_analogy": true}, {"formula": "V3WMo8", "space_group": "Immm", "share_of_atoms": 0.2, "formation_energy_eV_per_atom": -0.109, "structure_is_by_analogy": true}], "energy_above_that_mixture_meV_per_atom": 7}, "notes_on_the_results": {"notes": ["The relaxed crystal is itself among the listed phases, one from Alexandria.", "No lower state came from starting with parallel or opposed spins."]}, "run_times": {"relaxation_and_ground_state": ["The learned potential PET-OMat, first guess at the structure, which DFT may not use (10 atoms): 8 s on 4 vCPUs (AMD EPYC).", "r²SCAN single point, 9 runs (10 atoms): from 10 s (216 k-points, light settings) to 30 s (216 k-points, spin-polarised, light settings) on 4 vCPUs (AMD EPYC), summing to 2.8 min.", "r²SCAN single point, 4 runs (20 atoms, spin-polarised, light settings): from 16 s (120 k-points) to 70 s (144 k-points) on 16 vCPUs, summing to 2.1 min.", "r²SCAN relaxation, 2 runs (10 atoms, 5 steps): 12 s (280 k-points) and 17 s (576 k-points) on 16 vCPUs (AMD EPYC).", "r²SCAN single point with band energies (10 atoms, 320 k-points, bands at 262 k-points): 11 s on 16 vCPUs (AMD EPYC).", "r²SCAN single point with density of states (10 atoms, 189 k-points, 1,512-point k-mesh for the density of states): 8 s on 16 vCPUs (AMD EPYC).", "r²SCAN+SOC single point with density of states (10 atoms, 189 k-points, 1,512-point k-mesh for the density of states): 39 s on 16 vCPUs (AMD EPYC).", "Together these used 68 vCPU-minutes."]}}